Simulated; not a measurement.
{"material": "amorphous La₀.₉B₀.₁O₁.₅ on 4H-SiC", "family": "amorphous insulators on GaN and silicon carbide", "design": {"channel": "4H-SiC", "host": "La", "guest": "B", "share": 0.1, "nitrogen": 0}, "what": "one cell of amorphous La₀.₉B₀.₁O₁.₅", "formula": "La34B4O57", "method": "Quenched from the melt with the learned potential PET-MAD, which also gave the vibrations, and relaxed with its cell in r²SCAN (our DFT code). The gap with vibrations is from one snapshot, so its difference from the gap at rest is noisy. A gap is at Γ. It passes over one filled level for every 20 anions, and up to as many empty ones that are spread over fewer than ten atoms. The optical permittivity is from r²SCAN in VASP.", "check_against_measurements": {"summary": "Barriers for holes were compared with 18 photoemission values from three groups, mostly of simple oxides on GaN. A change of insulator within one group's values was 0.63 eV off, against 1.03 eV for predicting no change, but among the metal oxides alone it was hardly better than predicting no change. Barriers for electrons failed the same check (1.6 eV off, no better than no change), and oxynitrides, the interface's own dipole and the other properties are unchecked.", "properties": {"barrier for holes": {"bar": "missed, with an error in a change of 0.63 eV, where 0.5 was allowed and predicting no change gives 1.03", "least_change_taken_as_resolved": "0.65 eV"}}, "failed": {"barrier for electrons": "an error in a change of 1.63 eV, against a bar of 0.50 and 1.60 for predicting no change"}}, "known_limit": "Against 12 measured cases on GaN and SiC, ten of this method's conduction edges were within about 0.8 eV, as often high as low. MgO's was about 3 eV too low, and that of an oxide of Al and Ti 1.5 eV too high. So a change in the barrier for electrons between insulators was no better than predicting none.", "caveats": ["By our own rule, a cell is partly crystallised if its cations' strongest Bragg peak is over half a perfect crystal's. Glassy ones have 0.15 to 0.4 of it, and some lie between.", "The hybrid's gaps of these glasses can miss those of real films by about 2 eV either way. Silica's is 9.9 eV against a measured 8.9 (Afanas'ev and Stesmans, 2000), and MgO's barriers on GaN are 2.3 eV for holes and 0.1 for electrons, against a measured 1.2 and 2.8 (Supardan and colleagues, 2019)."], "quench_ps": 14.1, "partly_crystallised": false, "density_g_cm3": 5.751, "optical_permittivity_zz": 3.927, "gap_ev": {"r2scan": 3.586, "hse06": 4.562, "dielectric_dependent_pbe0": 5.337, "dielectric_dependent_pbe0_with_vibrations": 5.227}, "cations": {"B": {"anions_around": 3.0, "median_bond_angstrom": 1.375}, "La": {"anions_around": 6.412, "median_bond_angstrom": 2.466}}, "largest_force_left_ev_angstrom": 0.031, "structure_from_learned_potential": {"lattice_angstrom": [[11.723, 0.0, 0.0], [0.0, 11.723, 0.0], [0.0, 0.0, 11.723]], "sites_fractional": [["O", 0.4894, 0.9539, 0.0728], ["O", 0.7682, 0.4521, 0.6638], ["La", 0.6299, 0.5876, 0.9257], ["La", 0.154, 0.1556, 0.7335], ["La", 0.5925, 0.5608, 0.5925], ["O", 0.7025, 0.1532, 0.5346], ["La", 0.2229, 0.5418, 0.5978], ["O", 0.5587, 0.3917, 0.2092], ["La", 0.0588, 0.8195, 0.6876], ["La", 0.6497, 0.2998, 0.3617], ["La", 0.4336, 0.1086, 0.2185], ["B", 0.7124, 0.0479, 0.4796], ["O", 0.5186, 0.2029, 0.7262], ["O", 0.1739, 0.6757, 0.7415], ["La", 0.6752, 0.8425, 0.7164], ["La", 0.9131, 0.1523, 0.9195], ["La", 0.1727, 0.8986, 0.9604], ["O", 0.2465, 0.926, 0.767], ["O", 0.0869, 0.0676, 0.9032], ["O", 0.7828, 0.3476, 0.192], ["O", 0.2753, 0.5969, 0.1272], ["La", 0.394, 0.3479, 0.8203], ["La", 0.1121, 0.3001, 0.315], ["O", 0.5834, 0.7546, 0.2864], ["O", 0.8957, 0.209, 0.7172], ["B", 0.0141, 0.7521, 0.456], ["O", 0.3835, 0.9943, 0.3896], ["O", 0.3226, 0.7565, 0.9437], ["La", 0.1436, 0.6599, 0.2609], ["O", 0.0355, 0.0959, 0.3384], ["O", 0.6343, 0.9632, 0.4992], ["B", 0.2774, 0.9453, 0.6564], ["La", 0.4155, 0.7591, 0.1282], ["La", 0.0127, 0.9446, 0.1977], ["La", 0.1932, 0.2079, 0.0261], ["O", 0.5839, 0.3979, 0.8745], ["La", 0.2079, 0.5797, 0.9345], ["O", 0.5206, 0.598, 0.0828], ["O", 0.6597, 0.7326, 0.5443], ["La", 0.694, 0.9534, 0.0714], ["La", 0.898, 0.7313, 0.004], ["La", 0.4739, 0.0637, 0.8867], ["La", 0.8893, 0.4997, 0.4747], ["O", 0.2838, 0.3977, 0.9838], ["O", 0.0756, 0.7772, 0.1039], ["O", 0.8286, 0.8419, 0.1782], ["O", 0.2989, 0.053, 0.6171], ["O", 0.8361, 0.6293, 0.3347], ["O", 0.1951, 0.0118, 0.1215], ["O", 0.3163, 0.7594, 0.3025], ["O", 0.3461, 0.5348, 0.7809], ["O", 0.9959, 0.8348, 0.8654], ["O", 0.6525, 0.1316, 0.1991], ["La", 0.3778, 0.7415, 0.7493], ["La", 0.9342, 0.151, 0.5328], ["O", 0.2383, 0.3911, 0.452], ["O", 0.6781, 0.1091, 0.9179], ["La", 0.7009, 0.2771, 0.7474], ["O", 0.9006, 0.3057, 0.4101], ["O", 0.4091, 0.6428, 0.5575], ["O", 0.2749, 0.8553, 0.5806], ["O", 0.059, 0.4779, 0.2451], ["La", 0.6688, 0.5701, 0.2337], ["O", 0.1558, 0.2144, 0.5109], ["O", 0.5768, 0.6811, 0.7587], ["O", 0.0847, 0.6595, 0.4698], ["O", 0.2701, 0.3241, 0.6415], ["O", 0.2766, 0.2573, 0.2115], ["O", 0.6698, 0.4796, 0.4275], ["O", 0.0023, 0.5575, 0.9386], ["O", 0.7222, 0.8023, 0.9208], ["O", 0.0394, 0.8311, 0.3706], ["O", 0.8202, 0.3317, 0.9268], ["O", 0.776, 0.5742, 0.0605], ["La", 0.9314, 0.4344, 0.0899], ["La", 0.3757, 0.4259, 0.154], ["O", 0.3051, 0.165, 0.8587], ["O", 0.8065, 0.0297, 0.4114], ["O", 0.485, 0.2124, 0.3932], ["La", 0.7702, 0.8087, 0.3787], ["O", 0.072, 0.2968, 0.8672], ["La", 0.4512, 0.8014, 0.4346], ["La", 0.9529, 0.4265, 0.7823], ["La", 0.1893, 0.0004, 0.438], ["B", 0.2253, 0.3083, 0.5341], ["O", 0.0105, 0.2509, 0.125], ["O", 0.8758, 0.0483, 0.0862], ["O", 0.0354, 0.4623, 0.6121], ["O", 0.5063, 0.92, 0.7328], ["La", 0.6435, 0.2832, 0.0474], ["O", 0.0628, 0.0062, 0.6005], ["O", 0.4569, 0.2134, 0.0388], ["La", 0.4824, 0.1035, 0.5516], ["La", 0.8574, 0.1724, 0.2406], ["O", 0.9242, 0.7696, 0.5303]]}, "structure_after_r2scan": {"lattice_angstrom": [[11.787, -0.059, -0.048], [-0.059, 11.861, -0.007], [-0.048, -0.007, 11.727]], "sites_fractional": [["O", 0.4916, 0.9499, 0.0728], ["O", 0.7319, 0.4705, 0.7267], ["La", 0.6411, 0.5628, 0.9097], ["La", 0.1511, 0.1505, 0.7352], ["La", 0.6082, 0.5744, 0.5911], ["O", 0.6994, 0.1442, 0.531], ["La", 0.2231, 0.544, 0.5965], ["O", 0.5582, 0.3911, 0.2191], ["La", 0.0572, 0.8168, 0.6846], ["La", 0.6503, 0.3021, 0.3699], ["La", 0.4339, 0.1075, 0.2227], ["B", 0.7079, 0.043, 0.4703], ["O", 0.5119, 0.2038, 0.7222], ["O", 0.1752, 0.6769, 0.7365], ["La", 0.6755, 0.847, 0.7316], ["La", 0.9114, 0.1562, 0.9183], ["La", 0.172, 0.8974, 0.9591], ["O", 0.2459, 0.9261, 0.7678], ["O", 0.0811, 0.0656, 0.9041], ["O", 0.7843, 0.3528, 0.1997], ["O", 0.2753, 0.5874, 0.1221], ["La", 0.3856, 0.3459, 0.8155], ["La", 0.1163, 0.2958, 0.315], ["O", 0.5883, 0.7439, 0.2936], ["O", 0.8814, 0.2154, 0.7157], ["B", 0.0311, 0.7552, 0.445], ["O", 0.3761, 0.9935, 0.3889], ["O", 0.3204, 0.7546, 0.9417], ["La", 0.1512, 0.6622, 0.2514], ["O", 0.0368, 0.0957, 0.3356], ["O", 0.6262, 0.9606, 0.4783], ["B", 0.2772, 0.9459, 0.6575], ["La", 0.4252, 0.7501, 0.1169], ["La", 0.0134, 0.9481, 0.1943], ["La", 0.1914, 0.2057, 0.0267], ["O", 0.5683, 0.3822, 0.8944], ["La", 0.2068, 0.5773, 0.9273], ["O", 0.5275, 0.5907, 0.0739], ["O", 0.6873, 0.741, 0.5597], ["La", 0.6961, 0.9562, 0.0751], ["La", 0.8971, 0.7322, 0.0054], ["La", 0.4707, 0.064, 0.8895], ["La", 0.9184, 0.5025, 0.4361], ["O", 0.2783, 0.3939, 0.9761], ["O", 0.0752, 0.7782, 0.1026], ["O", 0.8313, 0.8484, 0.1769], ["O", 0.2969, 0.0535, 0.6193], ["O", 0.838, 0.6361, 0.3198], ["O", 0.1939, 0.0146, 0.1178], ["O", 0.325, 0.7541, 0.2886], ["O", 0.3427, 0.5337, 0.7757], ["O", 0.9992, 0.8273, 0.8643], ["O", 0.6524, 0.1336, 0.2046], ["La", 0.3803, 0.7434, 0.7477], ["La", 0.9265, 0.1485, 0.5351], ["O", 0.2329, 0.3894, 0.4581], ["O", 0.6713, 0.1154, 0.9171], ["La", 0.6898, 0.2754, 0.7592], ["O", 0.9052, 0.2974, 0.4109], ["O", 0.4167, 0.65, 0.5574], ["O", 0.274, 0.8579, 0.5809], ["O", 0.0448, 0.4794, 0.2685], ["La", 0.6706, 0.5672, 0.2283], ["O", 0.1489, 0.214, 0.5145], ["O", 0.5757, 0.685, 0.7669], ["O", 0.097, 0.6601, 0.4563], ["O", 0.2539, 0.3268, 0.6493], ["O", 0.2767, 0.2617, 0.2104], ["O", 0.6909, 0.4786, 0.4371], ["O", 0.0025, 0.553, 0.9369], ["O", 0.7322, 0.8187, 0.924], ["O", 0.0619, 0.835, 0.3635], ["O", 0.817, 0.3314, 0.9383], ["O", 0.7785, 0.573, 0.0553], ["La", 0.9301, 0.4345, 0.09], ["La", 0.3824, 0.4216, 0.1408], ["O", 0.302, 0.163, 0.8604], ["O", 0.8056, 0.0268, 0.4078], ["O", 0.4867, 0.2087, 0.3974], ["La", 0.7734, 0.8078, 0.3819], ["O", 0.0631, 0.2938, 0.8635], ["La", 0.4475, 0.8031, 0.4279], ["La", 0.9465, 0.4269, 0.779], ["La", 0.1852, 0.004, 0.4418], ["B", 0.215, 0.3088, 0.5402], ["O", 0.0136, 0.257, 0.1281], ["O", 0.8735, 0.057, 0.0865], ["O", 0.0254, 0.4767, 0.6106], ["O", 0.5049, 0.9259, 0.7328], ["La", 0.6424, 0.2778, 0.057], ["O", 0.056, 0.0066, 0.6048], ["O", 0.4534, 0.2079, 0.047], ["La", 0.4828, 0.0958, 0.5517], ["La", 0.8579, 0.1756, 0.2431], ["O", 0.9404, 0.7714, 0.515]]}, "run_times": ["r²SCAN and HSE06 on the channel's crystal in our DFT code (8 atoms): 8 s on 16 vCPUs (Intel Xeon).", "melt, quench and vibrations of the glass with PET-MAD, 6 runs (95 atoms): 831 to 1,087 s each on 4 vCPUs (Intel Xeon).", "r²SCAN relaxation of the glass in our DFT code, 6 runs (95 atoms): 222 to 723 s each on 16 vCPUs (AMD EPYC, Intel Xeon).", "levels of the glass in our DFT code, once with HSE06 and twice with dielectric-dependent PBE0, 6 runs (95 atoms): 248 to 465 s each on 16 vCPUs (AMD EPYC, Intel Xeon).", "melt and quench of the insulator on the channel with PET-MAD, 10 runs (265 atoms): 661 to 1,775 s each on 16 vCPUs (AMD EPYC, Intel Xeon).", "r²SCAN relaxation of the stack in our DFT code, 10 runs (361 atoms): 255 to 713 s each on 16 vCPUs (AMD EPYC, Intel Xeon)."]}